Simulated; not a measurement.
{"formula": "Ca2Cu2Ga", "space_group": "C2/c", "property": "optical response and colour of a metal", "method": {"name": "r²SCAN", "program": "dft", "known_error": "In our tests on 21 metals, its reflectance near 633 nm missed the measured one by 4 percentage points in the median, but by 19 to 28 in copper, TiN and AuAl₂, and in an earlier test by 38 in VN."}, "notes": ["The spectrum is that of independent particles, without local fields or spin–orbit coupling. The free electrons' damping isn't calculated, but taken as 0.1 eV. The transitions between bands are smeared by 0.1 eV, and their lifetimes, which would smooth peaks and dips, are left out.", "A reflectance is a flat surface's at normal incidence, and the colour is that of its mirror reflection in daylight. They and ε are means over polarisations. The film is free-standing and has that mean ε, and the sunlight is AM1.5G. The sphere is far smaller than the wavelength, and a value for a range is a mean over photon energy.", "r²SCAN puts the filled d bands of Cu too high, so any transitions from them begin too low, in a true metal by some tenths of an eV.", "The lowest plasmon is taken as the first energy at which ε₁ rises through zero with an ε₂ under 2, or under 5 if that zero is sharp. The strongest peak of energy loss can lie far higher. Over 8 eV ε₁ often grazes zero, so the plasmon can be many eV wide, and another zero could have counted. Its energy hasn't been tested against measurement."], "caution": "The crystal's structure or ground state is in some doubt; see the notes after the results.", "structure": {"cell": {"a": 9.431, "b": 5.608, "c": 7.922, "beta": 102.31}, "sites": [["Ca", "8f", 0.1517, 0.1303, 0.1526], ["Cu", "8f", 0.1285, 0.3684, 0.5], ["Ga", "4e", 0, 0.631, 0.25]], "relaxed_in": "r²SCAN", "starting_structure": "a calculated one from the Alexandria database"}, "values": {"unscreened_plasma_energy_of_free_electrons_eV": 3.59, "least_unscreened_plasma_energy_over_polarisations_eV": 2.91, "polarisation_of_plasmon_and_onset": "in the direction in which the crystal conducts best", "lowest_plasmon_eV": 11.68, "interband_onset_eV": null, "reflectance_percent": {"450 nm": 61, "550 nm": 65, "633 nm": 67, "650 nm": 68}, "permittivity_at_633_nm": {"ε1": -10, "ε2": 13}, "interband_ε2": {"0.5 eV": 74, "0.75 eV": 56, "1 eV": 33, "1.25 eV": 28, "1.5 eV": 22, "2 eV": 12, "3 eV": 4.8, "5 eV": 5.3}, "plasmonic_quality_−ε1/ε2_at_633_nm": 0.8, "colour_CIELAB": {"L*": 85, "a*": -1, "b*": 4, "C*": 4}, "sunlight_absorbed_by_an_opaque_piece_percent": 33, "daylight_through_a_10_nm_film_percent": 36, "width_of_hyperbolic_range_eV": 0.0, "absorption_of_a_small_sphere_in_water_um2_per_um3": {"400 to 700 nm": 32, "700 to 1350 nm": 4.8}, "mean_interband_ε2_from_800_to_2500_nm": 40}, "ground_state": {"method": "r²SCAN", "program": "dft", "energy_above_hull_meV_per_atom": 12, "magnetic_order": "none"}, "notes_on_the_results": {"notes": ["The free electrons' plasma energy is 3.59 eV (4.6 at 12° from c, 3.0 at 24° from a and 2.9 along b). The plasmon is given for light polarised in the direction in which the crystal conducts best. That polarisation's ε₁ first rises through zero at 3.32 eV, but with an ε₂ of 3.5 that is too damped to count as a plasmon. With such a loss a zero counts only if its width is under a fifth of its energy, and this one's width is 0.73 eV. The lowest zero that is sharp, or has little loss, is the plasmon at 11.68 eV.", "Up to 8 eV, the mean ε₂ of the transitions between bands has a local peak of 6.3 at 4.5 eV. For light polarised in the direction in which the crystal conducts best, the ε₂ of the transitions between bands is already over 1 at 0.3 eV, the lowest energy that is looked at, so no onset is given. A clear window, in which it stays under 1 just above the plasmon, is looked for only where the plasmon lies under 5 eV.", "At 633 nm, by axis, ε is −15 + 9.1i at 20° from c, −10 + 14i at 32° from a and −5.5 + 15i along b. Depending on the polarisation, the reflectance runs from 57 to 78%, a contrast of 21 points.", "The absorption of a small sphere of it in water has no strong, clear peak between 0.5 and 5 eV, but rises to 86 μm² per μm³ by 5 eV. The sphere's plasmon needs ε₁ near −3.5 and a small ε₂.", "From 3.26 eV to 4.57 eV, ε₁ is negative for one polarisation and positive for another, and that is the widest of several such stretches. But to count as hyperbolic it has to be larger in size than ε₂ in both, and no such range is 0.05 eV wide. Within that stretch it comes nearest at 3.48 eV, where ε is −3.8 + 4.4i at 4° from a and 1.9 + 4.9i nearly perpendicular to the ab plane.", "The remaining notes are on the crystal's structure and ground state.", "The crystal lies 12 meV per atom above another structure of this formula, one from the Materials Project in space group Immm."]}, "run_times": {"this_property": ["r²SCAN single point with independent-particle optics (10 atoms, 300 k-points, 150-point k-mesh for the optics, 151 bands, k·p interpolation between the k-points): 49 s on 16 vCPUs (AMD EPYC)."]}}